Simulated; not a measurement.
{"formula": "(BBrCl2)(BBr3)", "space_group": "Pm", "property": "band gap", "method": {"name": "HSE06, without phonons or spin–orbit coupling, but for the values that name the coupling", "program": "dft", "known_error": "In our tests on crystals of molecules or rare-gas atoms, HSE06's gap was 2 to 4.6 eV narrower than our G₀W₀'s and 3.8 narrower than one measured band gap, though 0.3 above one edge of absorption."}, "notes": ["HSE06's band edges were sought on its k-mesh, at points where the ground state's bands lie at or near their edges, and where its own levels pointed to a narrower gap. So a place that symmetry doesn't fix is usually taken from those bands, and is only rough.", "Coordinates of k are in the reciprocal axes of the conventional cell."], "structure": {"cell": {"a": 6.291, "b": 6.605, "c": 6.312, "beta": 119.88}, "sites": [["B", "1a", 0, 0, 0], ["B", "1b", 0.3343, 0.5, 0.6717], ["Br", "1a", -0.015, 0, 0.6922], ["Br", "1a", 0.3087, 0, 0.2922], ["Br", "1a", 0.7057, 0, 0.0147], ["Br", "1b", 0.0219, 0.5, 0.3816], ["Cl", "1b", 0.3516, 0.5, 0.9556], ["Cl", "1b", 0.5998, 0.5, 0.651]], "relaxed_in": "r²SCAN+rVV10", "starting_structure": "a calculated one from the Open Quantum Materials Database"}, "values": {"band_gap_eV": 4.85, "gap_type": "indirect", "valence_top_at": "near k = (0.33, 0, 0.33)", "conduction_bottom_at": "near k = (0, 0.2, 0)", "least_direct_gap_eV": 5.21, "least_direct_gap_at": "near k = (0.34, 0.46, −0.65)", "band_gap_with_spin_orbit_eV": 4.82}, "ground_state": {"method": "r²SCAN+rVV10", "program": "dft", "energy_above_hull_meV_per_atom": 3, "band_gap_eV": 4.04, "magnetic_order": "none"}, "notes_on_the_results": {"notes": ["The gap with spin–orbit coupling is HSE06's, less the 0.03 eV that the coupling takes from the gap in r²SCAN on this structure."]}, "run_times": {"this_property": ["HSE06 single point with band energies (8 atoms, 3×3×3 k-mesh, bands at 10 k-points): 16 s on 16 vCPUs (Intel Xeon).", "r²SCAN single point, 2 runs (8 atoms): 13 s (48 k-points) and 21 s (180 k-points) on 4 vCPUs (Intel Xeon).", "r²SCAN single point with band energies, 3 runs (8 atoms, 48 k-points): from 18 s (bands at 25 k-points) to 38 s (bands at 112 k-points) on 4 vCPUs (Intel Xeon), summing to 79 s.", "r²SCAN+SOC single point with band energies (8 atoms, 48 k-points, with a search for the band edges over many further k-points): 29 s on 16 vCPUs (Intel Xeon).", "Together these used 20 vCPU-minutes.", "Of these, the runs added for a study of the band edges with spin–orbit coupling (methods run: r²SCAN, r²SCAN+SOC) used 15 vCPU-minutes.", "A calculation may also rest on runs that weren't added for it."]}}